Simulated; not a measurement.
{"material": "amorphous As₃₇Te₃₅Se₂₈", "family": "selector and phase-change alloys", "design": {"base": "As", "second": "Te", "second_percent": 35, "third": "Se", "third_percent": 28, "fourth": null, "fourth_percent": 0}, "nominal_atomic_percent": {"As": 37.0, "Se": 28.0, "Te": 35.0}, "method": "One cell of this glass, which learned potentials quenched from the melt and DFT then relaxed. One cell's values scatter about the glass's. The melts were cooled under a load, which was chosen to bring six trial glasses near their measured densities. So fast a quench leaves more disorder than a real glass has, and the composition may really crystallise or unmix. VASP then calculated the cells in r²SCAN+rVV10 at one k-point, without spin. A cell counts as relaxed if no force is over 0.15 eV/Å. A learned potential proposes how the ions follow a strain or a field, and directions in which it slides are pinned. That can leave one cell's modulus a fifth too high. The moduli are Voigt's averages, an upper bound. Neighbours are counted within 0.4 Å of the sum of their covalent radii but not across four-membered rings, and their means are over the atoms. The mean bond length averages each kind of bond's median. The formation energy is from the elements' crystals and molecules, whose runs had their own cutoff and k-meshes, with no correction. The electrons' responses are plain r²SCAN's. The spectrum is of independent electrons on a finer mesh, with the empty bands raised by HSE06's shift. Tauc's line is fitted where α is 100,000 to 400,000 per cm. The index is at 1550 nm, from that spectrum alone. The index leaves out the defects' absorption, below the Tauc gap or under 0.25 eV in r²SCAN. A nearly gapless cell's index can be a fifth from the others'.", "check_against_measurements": {"summary": "Against measurements on chalcogenide films and glasses, this method's mean error, and its root-mean-square error in a change, were: density 3% low and 4% (32 cases, and 1 with no value); Young's modulus 14% low and 20% (32 cases); index 7% high and 11% (18 cases); dielectric constant κ 4% high and 24% (8 cases, and 2 with no value); Tauc gap 22% low and 29% (27 cases). Over amorphous materials of all sorts, they were 1% high and 2% for 50 bond lengths, and 1% high and 13% for 53 coordination numbers. Between like materials the Tauc gap did no better than predicting no change. There were too few cases to judge dielectric constant κ. No formation energy or thermal conductivity was compared.", "properties": {"density": {"bar": "met", "least_change_taken_as_resolved": "10%"}, "Young's modulus": {"bar": "missed, with an error in a change of 20%, against a bar of 13% and 44% for predicting no change", "least_change_taken_as_resolved": "22%"}, "refractive index": {"bar": "missed, with an error in a change of 11%, against a bar of 3.5% and 22% for predicting no change", "least_change_taken_as_resolved": "13%"}, "mean bond length": {"bar": "missed, with an error in a change of 2.7% among films, against a bar of 2% and 22% for predicting no change", "least_change_taken_as_resolved": "4%"}, "mean coordination number": {"bar": "missed, with an error in a change of 13% (15% among films), against a bar of 10% and 69% for predicting no change", "least_change_taken_as_resolved": "17%"}}, "failed": {"Tauc gap, between like materials": "an error in a change of 29%, against a bar of 9% and 24% for predicting no change"}}, "atoms_in_the_cell": {"As": 36, "Se": 27, "Te": 34}, "density_g_per_cm3": 4.981, "youngs_modulus_gpa": 15.172, "mean_coordination": 2.392, "mean_bond_length_angstrom": 2.557, "formation_energy_ev_per_atom": 0.042, "static_dielectric_constant": 17.28, "refractive_index": 3.527, "tauc_gap_ev": 1.043, "bulk_modulus_gpa": 15.76, "shear_modulus_gpa": 5.663, "electronic_dielectric_constant": 11.436, "hse06_gap_between_levels_at_gamma_ev": 1.256, "failures": [], "structure_from_the_learned_potential": {"cubic_cell_side_angstrom": 14.392, "positions_angstrom": {"As": [[9.329, 6.16, 1.855], [12.357, 3.155, 7.42], [8.401, 1.724, 13.095], [6.079, 3.618, 0.901], [5.965, 1.818, 13.545], [1.384, 12.123, 8.164], [5.895, 6.291, 12.432], [8.81, 4.219, 6.244], [1.197, 13.795, 9.98], [12.776, 6.335, 9.434], [11.535, 3.971, 4.167], [10.838, 3.902, 11.288], [1.458, 5.334, 12.19], [5.906, 8.794, 2.012], [8.84, 0.535, 5.787], [3.505, 11.291, 1.477], [3.251, 4.186, 6.839], [6.024, 9.695, 11.366], [3.081, 3.603, 13.1], [5.111, 1.295, 6.775], [0.202, 5.278, 4.624], [2.493, 0.628, 0.409], [13.013, 12.432, 1.361], [11.232, 11.367, 2.737], [13.322, 11.979, 8.282], [6.185, 6.902, 6.835], [7.65, 7.602, 4.932], [1.662, 8.346, 4.103], [10.425, 6.026, 10.143], [3.97, 6.211, 9.601], [4.035, 13.572, 4.006], [0.668, 1.063, 8.21], [12.051, 9.425, 10.97], [12.946, 6.95, 13.714], [7.799, 0.334, 11.148], [8.396, 3.685, 11.613]], "Se": [[7.08, 4.879, 7.764], [12.314, 5.537, 7.191], [4.91, 2.14, 2.494], [13.852, 8.725, 3.249], [5.141, 4.463, 11.041], [0.86, 6.25, 14.315], [4.115, 1.907, 8.856], [1.379, 3.38, 5.573], [0.547, 14.252, 13.59], [13.008, 14.247, 7.517], [7.727, 2.496, 4.88], [5.925, 11.14, 1.361], [4.19, 4.989, 0.335], [3.264, 11.314, 3.991], [5.947, 9.247, 4.383], [0.877, 7.789, 6.354], [12.155, 8.547, 8.736], [8.151, 10.682, 11.997], [2.026, 5.074, 8.726], [13.575, 3.904, 2.919], [1.295, 2.699, 0.22], [8.791, 8.499, 1.371], [7.956, 5.289, 13.332], [13.923, 8.194, 11.863], [1.893, 6.091, 3.156], [3.427, 14.004, 6.277], [2.906, 7.195, 11.527]], "Te": [[1.877, 0.525, 3.036], [1.763, 9.984, 9.609], [11.475, 12.181, 13.526], [0.228, 12.784, 4.226], [6.961, 7.511, 10.341], [0.16, 10.147, 1.036], [12.562, 0.252, 4.353], [13.158, 10.636, 6.005], [10.232, 14.157, 10.35], [9.669, 11.465, 8.389], [6.125, 0.204, 1.263], [13.607, 2.704, 9.719], [10.261, 7.797, 12.097], [3.009, 8.706, 7.504], [10.464, 11.385, 5.697], [7.774, 12.964, 4.317], [11.201, 9.36, 0.97], [3.759, 14.235, 10.487], [11.979, 0.329, 12.37], [12.373, 0.998, 1.589], [10.11, 2.235, 2.651], [7.636, 9.716, 7.682], [10.902, 6.528, 3.892], [6.964, 12.807, 12.812], [7.067, 5.696, 3.221], [3.327, 8.704, 1.164], [5.568, 10.879, 9.025], [12.249, 4.386, 13.416], [9.245, 12.848, 1.912], [9.828, 2.683, 8.141], [7.067, 14.07, 7.554], [4.183, 6.183, 5.275], [0.796, 11.75, 12.852], [3.544, 11.929, 12.669]]}}, "structure_relaxed_by_dft": {"cubic_cell_side_angstrom": 14.512, "positions_angstrom": {"As": [[9.388, 6.121, 1.869], [12.466, 3.219, 7.365], [8.518, 1.729, 13.311], [6.161, 3.607, 1.016], [6.061, 1.884, 13.721], [1.285, 12.196, 8.305], [6.019, 6.34, 12.56], [8.96, 4.202, 6.246], [1.087, 13.938, 10.075], [12.811, 6.366, 9.444], [11.69, 3.989, 4.15], [10.957, 3.872, 11.315], [1.57, 5.409, 12.339], [6.018, 8.968, 2.053], [8.9, 0.522, 5.857], [3.435, 11.286, 1.437], [3.496, 4.34, 6.991], [5.911, 9.802, 11.45], [3.141, 3.67, 13.321], [5.041, 1.192, 6.677], [0.367, 5.224, 4.813], [2.411, 0.677, 0.47], [13.089, 12.472, 1.351], [11.33, 11.347, 2.71], [13.356, 11.94, 8.384], [6.374, 7.005, 6.891], [7.813, 7.665, 4.961], [1.689, 8.441, 4.208], [10.478, 6.013, 10.204], [4.076, 6.33, 9.742], [3.895, 13.659, 3.938], [0.536, 0.94, 8.143], [12.106, 9.438, 11.031], [13.012, 7.008, 13.714], [7.788, 0.396, 11.357], [8.51, 3.651, 11.762]], "Se": [[7.291, 4.995, 7.83], [12.289, 5.612, 7.194], [4.942, 2.128, 2.558], [14.041, 8.86, 3.228], [5.274, 4.552, 11.114], [0.847, 6.342, 14.4], [4.022, 1.88, 8.721], [1.732, 3.399, 5.682], [0.521, 0.014, 13.625], [12.906, 14.238, 7.788], [7.792, 2.478, 4.972], [5.887, 11.294, 1.469], [4.325, 5.051, 0.406], [3.119, 11.4, 3.961], [6.163, 9.389, 4.425], [0.92, 7.872, 6.46], [12.104, 8.573, 8.78], [7.984, 10.849, 12.167], [2.155, 5.158, 8.833], [13.868, 3.805, 3.132], [1.363, 2.852, 0.312], [8.947, 8.451, 1.232], [8.092, 5.313, 13.423], [14.044, 8.256, 11.898], [1.932, 6.175, 3.273], [3.472, 13.889, 6.276], [3.016, 7.282, 11.685]], "Te": [[1.722, 0.527, 3.077], [1.745, 10.052, 9.734], [11.557, 12.234, 13.644], [0.01, 12.867, 4.351], [7.062, 7.673, 10.52], [0.247, 10.341, 1.077], [12.501, 0.241, 4.501], [13.201, 10.693, 6.032], [10.18, 14.245, 10.537], [9.671, 11.701, 8.322], [6.188, 0.217, 1.289], [13.779, 2.762, 9.609], [10.411, 7.744, 12.211], [3.047, 8.855, 7.602], [10.472, 11.528, 5.658], [7.883, 13.067, 4.314], [11.345, 9.305, 0.96], [3.675, 14.355, 10.446], [11.947, 0.302, 12.55], [12.498, 0.931, 1.732], [10.387, 2.617, 2.268], [7.722, 9.753, 7.844], [11.102, 6.544, 3.772], [6.818, 12.963, 12.967], [7.123, 5.775, 3.269], [3.468, 8.668, 1.205], [5.56, 10.924, 9.045], [12.584, 4.424, 13.286], [9.336, 12.876, 1.904], [9.978, 2.677, 8.146], [7.052, 14.223, 7.587], [4.277, 6.367, 5.386], [0.775, 12.003, 12.95], [3.551, 12.171, 12.834]]}}, "run_times": ["melt and quench on a learned NEP in LAMMPS, and an anneal on PET-MAD-S 1.6, 6 runs (97 to 103 atoms): 909 to 1,019 s each on 4 vCPUs (AMD EPYC).", "r²SCAN+rVV10 relaxation in VASP, 6 runs (97 to 103 atoms): 550 to 4,424 s each on 16 vCPUs (AMD EPYC, Intel Xeon).", "r²SCAN response to a field in VASP, 4 runs (97 to 103 atoms): 1,950 to 2,925 s each on 16 vCPUs (AMD EPYC, Intel Xeon).", "r²SCAN+rVV10 force constants in VASP, 4 runs (97 to 103 atoms): 756 to 966 s each on 16 vCPUs (AMD EPYC).", "r²SCAN+rVV10 elastic constants in VASP, 6 runs (97 to 103 atoms): 542 to 1,889 s each on 16 vCPUs (AMD EPYC, Intel Xeon).", "HSE06 levels in VASP, 4 runs (97 to 103 atoms): 151 to 319 s each on 16 vCPUs (AMD EPYC, Intel Xeon).", "r²SCAN optical spectrum in VASP, 4 runs (97 to 103 atoms): 415 to 866 s each on 16 vCPUs (AMD EPYC, Intel Xeon)."]}